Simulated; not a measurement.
{"formula": "C4H8N2O3", "space_group": "P2_1/c", "property": "vacancy", "of": {"defect": "N vacancy", "site": ["N", "4e", 0.1172, 0.5916, 0.337], "charge": 0}, "method": {"name": "r²SCAN+rVV10 supercell, relaxed in a fixed cell", "program": "dft", "known_error": "In 25 pure metals the vacancy's energy was 0.3 eV from the measured one on average and up to 1.1 eV off, and five vacancies other than O's in compounds with a gap were 0.2 to 1.1 eV too low; no alloy or metallic compound was checked, and of magnetic compounds only two oxides, whose O vacancies were 0.3 and 0.9 eV too high."}, "notes": ["It is in a supercell of 136 atoms that repeats every 9.5 Å.", "In the compound the chemical potential of N is at most its element's, and wherever it is lower, the vacancy costs less by as much.", "Only the neutral defect was calculated, though in a crystal with a gap a charged one may cost less.", "An element's sites are numbered in the order in which the structure lists them.", "The remaining notes are on the crystal's structure and ground state.", "In a crystal of molecules, the gap in r²SCAN+rVV10 was typically 35 to 45% narrower than by G₀W₀ in our tests."], "caution": "The crystal's structure or ground state is in some doubt; see the notes after the results.", "values": {"formation_energy_with_its_atom_put_in_its_element_eV": 2.8, "the_same_with_no_atom_moved_eV": 7.47, "element_as": "N₂ molecules", "change_of_net_moment_muB": 1.0}, "structure": {"cell": {"a": 7.758, "b": 9.462, "c": 7.675, "beta": 104.43}, "sites": [["C", "4e", 0.0144, 0.1692, 0.2617], ["C", "4e", 0.1561, 0.092, 0.4003], ["C", "4e", 0.2639, 0.6576, 0.4652], ["C", "4e", 0.3621, 0.5556, 0.609], ["H", "4e", 0.1101, 0.016, 0.8351], ["H", "4e", 0.1188, 0.097, 0.5284], ["H", "4e", 0.1697, 0.5179, 0.8639], ["H", "4e", 0.2146, 0.7455, 0.5313], ["H", "4e", 0.3124, 0.227, 0.9417], ["H", "4e", 0.3721, 0.1493, 0.3073], ["H", "4e", 0.3596, 0.7012, 0.3958], ["H", "4e", 0.4173, 0.1293, 0.5376], ["O", "4e", 0.0203, 0.2002, 0.7502], ["O", "4e", 0.3277, 0.0743, 0.0885], ["O", "4e", 0.4715, 0.6105, 0.7397], ["N", "4e", 0.1172, 0.5916, 0.337], ["N", "4e", 0.3276, 0.1659, 0.4228]], "relaxed_in": "r²SCAN+rVV10", "starting_structure": "a measured one from the Crystallography Open Database"}, "ground_state": {"method": "r²SCAN+rVV10", "program": "dft", "energy_above_hull_meV_per_atom": 118, "magnetic_order": "none"}, "notes_on_the_results": {"notes": ["Of the sites that DFT relaxed, the cheapest is N1.", "Relaxing moves the nearest atom, H, by 0.40 Å inwards. The distances that shorten by 0.4 Å or more, to under 3.6 Å, are 1 C–H from 2.13 to 1.09 Å, 1 C–H from 2.58 to 2.14 Å, 1 C–O from 3.75 to 2.83 Å, 1 C–C from 4.13 to 3.27 Å, 1 C–C from 4.04 to 3.51 Å, 2 C–O from 3.91 to 3.39 Å and 12 more, which may include new bonds. Further out, 1 C and 1 H move by 0.8 to 1.0 Å.", "The crystal's gap in r²SCAN+rVV10 is 4.83 eV, and the vacancy leaves 1.0 electrons in it, about 0.9 eV above the valence band, and 1.0 empty states in it, about 3.3 eV above the valence band, and 1.0 empty states in it, about 4.1 eV above the valence band. Further empty levels lie down to about 0.2 eV under the conduction band.", "A learned potential (PET-OMat) gave DFT its first guesses, and looked for other minima only at other sites. From the undistorted crystal, DFT reached the same energy. Also relaxed: N2, 0.85 eV higher (its largest move is H's 2.57 Å and its tightest new contact is C–H at 1.09 Å).", "The remaining notes are on the crystal's structure and ground state.", "Its volume ends 6% smaller than in the measured structure from which it began. The calculation leaves out thermal and zero-point expansion.", "Another structure of this formula, a measured one (COD 2215317) in space group P2_1, made of separate C₄H₈O₃N₂ molecules whose atoms are bonded differently, lies 24 meV per atom below the crystal."]}, "run_times": {"this_property": ["The learned potential PET-OMat, relaxations of a supercell with a vacancy (135 atoms, 2 defect positions): 11 min on 16 vCPUs (AMD EPYC).", "r²SCAN+rVV10 relaxation in a fixed cell, 11 runs (4 k-points): from 2.8 min (136 atoms, 6 steps) to 84 min (135 atoms, spin-polarised, 54 steps) on 16 vCPUs, summing to 3.8 h.", "r²SCAN+rVV10 single point, 16 runs: from 8 s (68 atoms, 8 k-points) to 3.7 min (135 atoms, 18 k-points, spin-polarised) on 16 vCPUs, summing to 20 min.", "Together these used 69 vCPU-hours.", "Its runs, timed or not, include those on the perfect crystal, but not any shared ones behind its element's energy."]}}